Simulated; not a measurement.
{"formula": "Sr2MgNi4Sn3", "space_group": "P-4m2", "property": "relaxed structure and formation energy", "method": {"name": "r²SCAN", "program": "dft", "known_error": "On alloys and other crystals with few anions or none in our tests, it missed measured formation enthalpies by 0.05 eV per atom and volumes by 1.5% on average. Its competing phases and elements may have used any of our builds. Put on one zero, their energies agreed within 0.13 meV per atom in nine of ten, but about one magnetic run in fifty ended in another state."}, "notes": ["A learned potential took the relaxation's first steps, and DFT finished it. No distortion of lower symmetry was looked for, except any that an order of spins or orbitals brings, so the crystal may be unstable against one.", "The values with spin–orbit coupling rest on a further run, with no atom moved. All the others leave it out.", "The hull is built from a list of measured and predicted phases of these elements, in the same method. Most of those were relaxed by a learned potential and then loosely by DFT, which in a few left the potential's cell as it was.", "In our tests the cohesive energies of 22 transition metals missed by 0.4 eV per atom on average, and a compound carries its elements' errors in proportion.", "The states at the Fermi level are averaged over about 0.1 eV.", "A label such as Ni1 counts that element's sites, in the structure's order.", "Our list of phases has no other structure of this formula, so none was compared.", "r²SCAN puts grey tin, the reference for Sn, about 0.1 eV per atom too far below white tin, the metal (against the real difference in Mehl et al., arXiv:2010.07168). So a metal's formation energy can be about 0.1 eV too high for each Sn atom, as our fit to measured intermetallics also finds, with a wide scatter. That changes its energy above the hull only where elemental Sn is a competing phase."], "values": {"formation_energy_eV_per_atom": -0.344, "energy_above_hull_meV_per_atom": 77, "cohesive_energy_eV_per_atom": 3.71, "band_gap_eV": 0.0, "states_at_fermi_level_per_eV_per_atom": 0.65, "unenhanced_sommerfeld_coefficient_mJ_per_K2_per_mol_of_atoms": 1.54, "density_g_per_cm3": 6.38, "volume_Å3_per_atom": 20.59, "magnetic_order": "none", "formation_energy_with_spin_orbit_eV_per_atom": -0.345, "band_gap_with_spin_orbit_eV": 0.0, "states_at_fermi_level_with_spin_orbit_per_eV_per_atom": 0.65, "dimensions_of_bonding": 3, "is_polar": false, "nearest_neighbours_Å": {"Ni–Sn": 2.55, "Mg–Ni": 2.61, "Sr–Ni": 3.34}, "neighbours": {"Sr": "8 Ni (4 at 3.34 and 4 at 3.42 Å), 6 Sn (4 at 3.39 and 2 at 3.49 Å) and 2 Mg at 3.49 Å [1 more Sn at 3.72 Å]", "Mg": "4 Ni at 2.61 Å, 4 Sn at 3.16 Å and 4 Sr at 3.49 Å [distorted cuboctahedron]", "Ni1 and Ni2": "4 Sn at 2.55 Å, 4 Ni at 3.16 Å and 4 Sr at 3.34 Å", "Ni3": "3 Sn (1 at 2.57 and 2 at 2.61 Å), 2 Mg at 2.61 Å and 4 Sr at 3.42 Å", "Sn1": "4 Ni at 2.61 Å, 4 Mg at 3.16 Å and 4 Sr at 3.49 Å [distorted cuboctahedron]", "Sn2": "5 Ni (4 at 2.55 and 1 at 2.57 Å) and 4 Sr at 3.39 Å [1 more Sr at 3.72 Å]"}, "lowest_mixture_of_other_formulas": [{"formula": "SrSn", "space_group": "Cmcm", "share_of_atoms": 0.4, "formation_energy_eV_per_atom": -0.795, "structure_is_from": "the Materials Project"}, {"formula": "MgNi2", "space_group": "P6_3/mmc", "share_of_atoms": 0.3, "formation_energy_eV_per_atom": -0.167, "structure_is_from": "the Materials Project"}, {"formula": "Ni3Sn2", "space_group": "Pnma", "share_of_atoms": 0.25, "formation_energy_eV_per_atom": -0.215, "structure_is_from": "the Materials Project"}, {"formula": "Ni", "share_of_atoms": 0.05}], "energy_above_that_mixture_meV_per_atom": 77}, "structure": {"cell": {"a": 4.465, "c": 10.327}, "sites": [["Sr", "2g", 0, 0.5, 0.2593], ["Mg", "1a", 0, 0, 0], ["Ni", "1c", 0.5, 0.5, 0.5], ["Ni", "1d", 0, 0, 0.5], ["Ni", "2g", 0, 0.5, 0.8689], ["Sn", "1b", 0.5, 0.5, 0], ["Sn", "2g", 0, 0.5, 0.6199]], "relaxed_in": "r²SCAN", "before_relaxation": {"source": "a calculated one from the Alexandria database", "space_group": "P-4m2", "cell": {"a": 4.52, "c": 10.321}, "sites": [["Sr", "2g", 0, 0.5, 0.2597], ["Mg", "1a", 0, 0, 0], ["Ni", "1c", 0.5, 0.5, 0.5], ["Ni", "1d", 0, 0, 0.5], ["Ni", "2g", 0, 0.5, 0.8699], ["Sn", "1b", 0.5, 0.5, 0], ["Sn", "2g", 0, 0.5, 0.62]]}}, "notes_on_the_results": {"notes": ["The formation energy is relative to fcc Sr (ferromagnetic in r²SCAN, unlike the real metal; the moments lower that metal by about 8 meV per Sr atom), hcp Mg, ferromagnetic fcc Ni and grey Sn.", "No lower state came from starting with parallel or opposed spins."]}, "run_times": {"relaxation_and_ground_state": ["The learned potential PET-OMat, first guess at the structure, which DFT may not use (10 atoms): 10 s on 4 vCPUs (Intel Xeon).", "r²SCAN single point, 12 runs (10 atoms): from 14 s (192 k-points, light settings) to 36 s (192 k-points, spin-polarised, light settings) on 4 vCPUs (AMD EPYC), summing to 4.6 min.", "r²SCAN single point, 2 runs (20 atoms, spin-polarised, light settings): 18 s (98 k-points) and 30 s (128 k-points) on 16 vCPUs (AMD EPYC).", "r²SCAN relaxation, 2 runs (10 atoms): 14 s (196 k-points, 6 steps) and 17 s (432 k-points, 4 steps) on 16 vCPUs (AMD EPYC).", "r²SCAN single point with band energies (10 atoms, 256 k-points, bands at 121 k-points): 14 s on 16 vCPUs (AMD EPYC).", "r²SCAN single point with density of states (10 atoms, 147 k-points, 1,176-point k-mesh for the density of states): 16 s on 16 vCPUs (AMD EPYC).", "r²SCAN+SOC single point with density of states (10 atoms, 147 k-points, 1,176-point k-mesh for the density of states): 50 s on 16 vCPUs (AMD EPYC).", "Together these used 61 vCPU-minutes."]}}